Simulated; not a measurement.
{"formula": "Sr2Ag3Au", "space_group": "Cm", "property": "surface energy and work function", "of": {"face": "(2 0 -1)", "terminations": ["SrAg, with Au at 0.93 Å beneath it as cut", "SrAg, with Ag at 0.96 Å beneath it as cut"]}, "method": {"name": "r²SCAN on a slab", "program": "dft", "known_error": "In our r²SCAN tests, work functions were 0.2 eV too low on average and up to 0.7 (37 faces of 16 crystals), and five elements' mean surface energies within 21% of measurement; compounds' are untested."}, "notes": ["The surface stress is rough: in our test on one face of a metal, it went from 0.8 to 1.9 N/m with the mesh and the thickness.", "The cut breaks 18.4 Sr–Ag (3.32 to 3.50 Å), 3.7 Ag–Ag (2.80 Å), 3.7 Sr–Au (3.29 Å) and 3.7 Sr–Sr (3.92 Å) bonds per nm², for the two new faces together.", "The slab's two sides differ, so its energy and stress are their means, and any pair of numbers is in the order of the terminations.", "The slab is bare and stoichiometric. A learned potential (PET-OMat) chose its cut and starting positions, from which r²SCAN relaxed it, with its middle held. A reconstruction may have been missed, and no other thickness was tried.", "The values leave out spin–orbit coupling."], "structure": {"cell": {"a": 11.188, "b": 4.787, "c": 7.644, "beta": 132.35}, "sites": [["Sr", "2a", 0, 0, 0], ["Sr", "2a", 0.0864, 0, 0.5898], ["Ag", "2a", 0.3768, 0, 0.5755], ["Ag", "2a", 0.3813, 0, 0.1884], ["Ag", "2a", 0.7052, 0, 0.3989], ["Au", "2a", 0.7047, 0, 0.9979]], "relaxed_in": "r²SCAN", "starting_structure": "a calculated one from the Alexandria database", "slab": {"atoms": 18, "thickness_A": 16.7, "surface_cell": {"a": 4.79, "b": 6.15, "gamma": 112.9}}}, "values": {"mean_surface_energy_J_per_m2": 0.63, "work_function_eV": [2.62, 2.69], "mean_tensile_surface_stress_averaged_over_directions_N_per_m": 0.4, "outer_atoms_move_out_from_slab_middle_A": [{"Sr": 0.01, "Ag": -0.17}, {"Ag": -0.19, "Sr": -0.04}]}, "ground_state": {"method": "r²SCAN", "program": "dft", "energy_above_hull_meV_per_atom": 1, "magnetic_order": "none"}, "notes_on_the_results": {"notes": ["Another cut of this face gives 0.65 J/m², as the mean of its two sides."]}, "run_times": {"this_property": ["The learned potential PET-OMat, first guess at the structure, which DFT may not use (6 atoms): 8 s on 4 vCPUs (AMD EPYC).", "The learned potential PET-OMat, screening and relaxations of candidate slabs, 3 runs (at most 112 atoms): from 25 s (1 face) to 3.0 min (15 faces) on 16 vCPUs (AMD EPYC), summing to 4.0 min.", "r²SCAN relaxation in a fixed cell, 5 runs (cell with vacuum): from 23 s to 67 s (both of those: 18 atoms, 64 k-points, 4 steps) on 16 vCPUs, summing to 3.1 min.", "r²SCAN single point, 8 runs: from 28 s to 76 s (both of those: 18 atoms, 144 k-points, cell with vacuum) on 16 vCPUs, summing to 5.8 min.", "Together these used 3.5 vCPU-hours.", "These runs were for 5 cuts of its faces together."]}}